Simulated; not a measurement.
{"formula": "Ca2Sb", "space_group": "I4/mmm", "property": "point defect", "of": {"defect": "O on Sb's site"}, "method": {"name": "r²SCAN+rVV10 supercell at one k-point, searched from several starting structures in PBEsol, corrected for its size, and set against HSE06's band edges", "program": "VASP 6.6.1, with our DFT code for the band edges and the permittivity, and pydefect 0.10.1 for the correction", "known_error": "Twenty donors' levels were 0.15 eV from measured ones on average, but the seven deeper than 0.1 eV were 0.4 off and the worst 1.4; formation energies were 0.5 eV off for Schottky and Frenkel pairs, nearly all in halides, and a like calculation of neutral oxygen vacancies was 0.8 eV off; those tests had no host whose gap r²SCAN closes."}, "notes": ["Charges from +1 to −1 were calculated, in a supercell of 48 atoms whose images lie 9.5 Å apart. There, at one mean-value k-point, away from Γ, VASP relaxed eleven defect structures with PBEsol, and then, with r²SCAN+rVV10, the best at each charge that the defect held. A relaxation stops, often at its first step in the second functional, once it is predicted to gain under 4 meV more in the first or 8 meV in the second, and that gain is counted. One that runs out of steps may have up to 50 meV left. The size correction (after Kumagai and Oba) uses a static permittivity of 17 to 20 by axis, from our DFT code's perturbation theory with r²SCAN. That functional gives this crystal a direct gap of only 0.19 eV, so the permittivity is a rough one, from a coarse k-mesh that avoids the points of high symmetry.", "O₂ is taken as no richer than at 1000 K and 1 bar, and all else is at 0 K.", "Only the nearest neighbours are listed, so longer bonds may be left out."], "caution": "Some of these results are doubtful; see the notes after them.", "values": {"host_band_gap_eV": 0.43, "stable_charges": [1, 0], "further_charges_may_be_stable": true, "transition_levels": [{"charges": "+1/0", "above_valence_band_eV": null, "below_conduction_band_eV": null}], "formation_energy_with_fermi_level_at_valence_band_top_eV": {"+1": 2.53, "0": null, "-1": 3.48}, "formation_energy_with_fermi_level_in_mid_gap_eV": 2.74, "growth_for_these_energies": {"favours_the_defect": "most", "chemical_potentials_from_elements_at_0_K_eV": {"O": -6.77, "Sb": -3.2}, "in_equilibrium_with": ["elemental Ca", "solid Ca₄Sb₂O from the Materials Project"]}}, "structure": {"cell": {"a": 4.74, "c": 16.645}, "sites": [["Ca", "4c", 0, 0.5, 0], ["Ca", "4e", 0, 0, 0.1752], ["Sb", "4e", 0, 0, 0.3644]], "relaxed_in": "r²SCAN+rVV10", "starting_structure": "a calculated one from the Materials Project"}, "ground_state": {"method": "r²SCAN+rVV10", "program": "our DFT code", "energy_above_hull_meV_per_atom": 0, "magnetic_order": "none"}, "notes_on_the_results": {"notes": ["Aligned by the mean electrostatic potential, HSE06's valence-band top lies 0.19 eV below r²SCAN+rVV10's, and its conduction-band bottom 0.17 eV above r²SCAN+rVV10's, whose gap is 0.07 eV with the supercell's settings. Spin–orbit coupling is left out, and may narrow that gap by up to a few tenths of an eV. Unless it is said below, a deep level stays put while those edges move, so its depth changes by that edge's shift.", "The level (+1/0) isn't settled: at a charge of 0, not every starting structure settled in the search for a distortion that traps its electron. It isn't known whether the defect can turn negative.", "At a charge of +1, it has 4 Ca at 2.30 Å, where Sb had 9 Ca at 3.15 to 3.42 Å (of which 5 Ca are now 4.17 to 4.69 Å away), and lies 1.4 Å off the site.", "At a charge of −1 it or the atoms near it can rearrange, but the best such structure that was found misses being stable by 0.11 eV where it comes nearest: it has 4 Ca at 2.13 to 2.26 Å, where Sb had 9 Ca at 3.15 to 3.42 Å (of which 5 Ca are now 4.11 to 5.10 Å away), and lies 1.6 Å off the site, and one Ca atom has moved 1.6 Å towards the defect's site.", "These further numbers aren't settled. A state at a charge of 0 isn't counted, since a carrier might trap itself more deeply. If it is counted, then by r²SCAN+rVV10's own states, at +1, 0 and −1, (+1/0) lies 0.20 eV below the conduction-band bottom.", "These numbers aren't settled, and are only for information. With the Fermi level at the valence-band top, the formation energy came out at 2.93 eV or less at a charge of 0. A bound isn't a run's energy, but that of the next charge with a weakly bound carrier added.", "The remaining notes are on the crystal's structure and ground state.", "In r²SCAN+rVV10, a gap as narrow as this crystal's is often half the real one, or less."]}, "run_times": {"this_property": ["Our DFT code, r²SCAN single point, 2 runs (6 atoms): 4 s (75 k-points) and 7 s (243 k-points) on 4 vCPUs (AMD EPYC).", "Our DFT code, r²SCAN single point with band energies, 2 runs (6 atoms, 147 k-points): 8 s (bands at 10 k-points) and 9 s (bands at 67 k-points) on 4 vCPUs (AMD EPYC).", "Our DFT code, HSE06 single point with band energies, 2 runs (6 atoms, 72 k-points): 44 s (bands at 2 k-points) and 61 s (bands at 3 k-points) on 16 vCPUs (Intel Xeon).", "Our DFT code, r²SCAN single point with band energies (6 atoms, 147 k-points, bands at 4 k-points): 11 s on 4 vCPUs (Intel Xeon).", "Our DFT code, r²SCAN DFPT permittivity and Born charges with their ground state (6 atoms, 75 k-points): 7.8 min on 4 vCPUs (Intel Xeon).", "Our DFT code, r²SCAN DFPT Γ-point phonons with their ground state (6 atoms, 75 k-points): 21 min on 4 vCPUs (Intel Xeon).", "pydefect, finite-size charge corrections, 10 runs: 2 to 4 s each on 4 vCPUs (AMD EPYC), summing to 29 s.", "Its runs, timed or not, include those on the perfect crystal, and any on an element, but not those behind its hull of competing phases."]}}